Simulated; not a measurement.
{"formula": "Pr2CuO4", "space_group": "I4/mmm", "property": "relaxed structure and formation energy", "method": {"name": "r²SCAN", "program": "our DFT code", "known_error": "On compounds of trivalent lanthanides with 4f in the core in our tests, it missed measured volumes by 1.5% and five formation enthalpies by 0.1 eV per atom on average. Its competing phases and elements may have used any of our builds. Put on one zero, their energies agreed within 0.13 meV per atom in nine of ten, but about one magnetic run in fifty ended in another state."}, "notes": ["A learned potential took the relaxation's first steps, and DFT finished it. No distortion of lower symmetry was looked for, except any that an order of spins or orbitals brings, so the crystal may be unstable against one.", "The hull is built from a list of measured and predicted phases of these elements, in the same method. Most of those were relaxed by a learned potential and then loosely by DFT, which in a few left the potential's cell as it was.", "A label such as O1 counts that element's sites, in the structure's order.", "The formation energy is relative to double hcp Pr, fcc Cu and O₂ molecules.", "Pr is calculated as trivalent, with its 4f electrons held in the core, so their moment and levels are left out. Its PAW file is pslibrary's, regenerated with an added f projector that was set by agreement with VASP.", "Its gap is called direct or indirect in the zone of the magnetic cell, which is twice as large as the crystal's primitive cell and folds its bands.", "r²SCAN can choose the wrong magnetic order, or give one to a crystal that really has none."], "caution": "Some of these results are doubtful; see the notes after them.", "structure": {"cell": {"a": 3.975, "c": 12.43}, "sites": [["Pr", "4e", 0, 0, 0.3514], ["Cu", "2a", 0, 0, 0], ["O", "4c", 0, 0.5, 0], ["O", "4d", 0, 0.5, 0.25]], "relaxed_in": "r²SCAN", "before_relaxation": {"source": "a measured one from the Crystallography Open Database", "space_group": "I4/mmm", "cell": {"a": 3.961, "c": 12.214}, "sites": [["Pr", "4e", 0, 0, 0.3512], ["Cu", "2a", 0, 0, 0], ["O", "4c", 0, 0.5, 0], ["O", "4d", 0, 0.5, 0.25]]}}, "values": {"formation_energy_eV_per_atom": -2.777, "energy_above_hull_meV_per_atom": 0, "band_gap_eV": 0.24, "gap_is_direct": false, "least_direct_gap_eV": 0.75, "density_g_per_cm3": 6.92, "volume_Å3_per_atom": 14.03, "magnetic_order_without_4f_moments": "antiferromagnetic", "kind_of_order_is_decided_in_this_method": true, "net_moment_without_4f_moments_μB_per_formula_unit": 0.0, "dimensions_of_bonding": 3, "is_polar": false, "nearest_neighbours_Å": {"Cu–O": 1.99, "Pr–O": 2.35}, "neighbours": {"Pr": "8 O (4 at 2.35 and 4 at 2.71 Å) [PrO₈ cube]", "Cu": "4 O at 1.99 Å [CuO₄ square]", "O1": "2 Cu at 1.99 Å (180° apart) and 4 Pr at 2.71 Å", "O2": "4 Pr at 2.35 Å"}, "shortest_distances_of_other_pairs_Å": {"Pr–Cu": 3.36, "Pr–Pr": 3.69, "Cu–Cu": 3.98}, "lowest_mixture_of_other_formulas": [{"formula": "Pr4CuO7", "space_group": "C2/m", "share_of_atoms": 0.857, "formation_energy_eV_per_atom": -3.097, "structure_is_from": "Alexandria"}, {"formula": "CuO", "space_group": "C2/c", "share_of_atoms": 0.143, "formation_energy_eV_per_atom": -0.771, "structure_is_from": "the Materials Project"}], "energy_above_that_mixture_meV_per_atom": -12}, "measured": ["Measured at an unlisted temperature: a = 3.961 Å and c = 12.214 Å (Cox et al., Physical Review B 40, 6998, 1989; COD 1539848). The relaxed volume is 2.5% larger. In the measured cell, the relaxed fractional coordinates put every atom within 0.01 Å of its measured place.", "The measured magnetic order of its Cu atoms is antiferromagnetic, down to 1.5 K, by neutron scattering, on a polycrystal and a single crystal (Allenspach et al., The European Physical Journal B, 1989).", "The measured ordered moment of its Cu atoms is 0.4 μB, at a low temperature, by neutron scattering (quoted by Tranquada, arXiv:cond-mat/0512115, 2005).", "The measured ordered moment of its Pr atoms is 0.08 μB, an induced moment, at a low temperature, by neutron diffraction, on a single crystal (Sumarlin et al., Physical Review B, 1995). The calculation holds the 4f electrons of Pr in the core, and so leaves out their moments.", "The measured Néel temperature of its Cu atoms is 284 K, by neutron scattering (quoted by Tranquada, arXiv:cond-mat/0512115, 2005).", "The measured direction of the moments of its Cu atoms is in the basal plane, by neutron scattering (Allenspach et al., The European Physical Journal B, 1989).", "The measured bulk modulus is 160 GPa, at 300 K, by x-ray diffraction under pressure (Fietz et al., Physics Letters A, 1989).", "The measured Debye temperature is 361 K, from the heat capacity's T³ term, on a single crystal (Hundley et al., Physica C: Superconductivity, 1989).", "The measured mean linear thermal expansion is 11.8 × 10⁻⁶/K, from 298 to 1,173 K, by dilatometry, on a polycrystal (Kaluzhskikh et al., Journal of Solid State Chemistry, 2011).", "The measured linear thermal expansion is 9.5 × 10⁻⁶/K, along c, from 298 to 1,123 K, by x-ray diffraction, on a powder (Kaluzhskikh et al., Journal of Solid State Chemistry, 2011). Expansion usually quickens as a crystal warms, so a value that takes in higher temperatures tends to lie above the one at 300 K.", "The measured linear thermal expansion is 13 × 10⁻⁶/K, in the basal plane, from 298 to 1,123 K, by x-ray diffraction, on a powder (Kaluzhskikh et al., Journal of Solid State Chemistry, 2011). Expansion usually quickens as a crystal warms, so a value that takes in higher temperatures tends to lie above the one at 300 K.", "The measured highest zone-centre phonon that isn't an LO mode is 505 cm⁻¹, an A2u mode, at room temperature, on a single crystal (quoted by Homes et al., arXiv:cond-mat/0105445, 2001).", "A real order can be non-collinear, or repeat over a longer distance than any of the few arrangements that are calculated.", "An ordered moment that is measured by neutrons includes the orbital part, and in an antiferromagnet is lowered by zero-point fluctuations of the spins, while a calculated one is the spin within a sphere.", "Measured: volume 13.69 Å³/atom (diffraction)."], "notes_on_the_results": {"notes": ["Through its 8 O, Pr shares a face with 1 Pr, edges with 8 Pr and 4 Cu, and corners with 4 Pr. Through its 4 O, Cu shares edges with 8 Pr, and corners with 4 Cu (Cu–O–Cu 180°).", "Another structure of this formula, one from the Materials Project in space group I4/mmm too but with its atoms arranged differently, lies 34 meV per atom above the crystal.", "Not all of this formula's structures in our list were calculated, and another may lie nearer to the crystal in energy than the one that is 34 meV per atom higher.", "The relaxed crystal is itself among the listed phases, one from the Materials Project, and the Materials Project or the COD lists a sample in its space group.", "Holding 4f in the core leaves false steps in formation energy from one lanthanide to the next. In our tests against measurement, and relative to La₂O₃, the sesquioxides in plain r²SCAN are bound too weakly by 0.4 eV for each Pr, 0.25 for Nd and 0.1 for Sm, and too strongly by up to 0.1 for Tb to Er and 0.2 for Tm. Gd's and Lu's, with 4f in the valence, are 0.15 and 0.2 too weak on that scale. The steps are smaller in alloys. The energy above the hull mostly cancels these steps. A frozen 4f shell overstates the lanthanides' contraction. In our r²SCAN tests against measured cells, insulators' volumes were typically 2% too large with Pr or Nd and 1 to 2% too small with Dy to Tm, against 0.5% too large with Y, La or Lu. Pr's filled 4f level can really lie above the anions' bands, and narrow the gap greatly.", "Without a U, the gap in r²SCAN of a compound with moments on an open d shell can be several times too narrow."]}, "run_times": {"relaxation_and_ground_state": ["Our DFT code, r²SCAN single point, 10 runs: from 5 s (7 atoms, 256 k-points, light settings) to 17 s (14 atoms, 128 k-points, spin-polarised, light settings) on 4 vCPUs, summing to 90 s.", "Our DFT code, r²SCAN single point, 2 runs (14 atoms, spin-polarised): 9 s (200 k-points) and 12 s (144 k-points, light settings) on 16 vCPUs (AMD EPYC).", "Our DFT code, r²SCAN relaxation, 6 runs (spin-polarised): from 8 s (7 atoms, 400 k-points, 6 steps) to 14 s (14 atoms, 200 k-points, 4 steps) on 16 vCPUs (AMD EPYC), summing to 56 s.", "Our DFT code, r²SCAN single point (14 atoms, 200 k-points, spin-polarised): 46 s on 16 vCPUs (AMD EPYC).", "Our DFT code, r²SCAN relaxation (14 atoms, 200 k-points, spin-polarised, 7 steps): 3.4 min on 16 vCPUs (AMD EPYC).", "Our DFT code, r²SCAN single point with band energies, 3 runs (14 atoms, 200 k-points, spin-polarised): from 12 s (bands at 51 k-points) to 17 s (bands at 128 k-points) on 16 vCPUs (AMD EPYC), summing to 44 s.", "Together these used 1.8 vCPU-hours."]}}